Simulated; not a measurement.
{"material": "amorphous Sr₄₇Si₂₆Al₂₀Y₇ oxide", "family": "silicate, aluminate and oxynitride glasses", "design": {"Al": 20, "Mg": 0, "Sr": 47, "La": 0, "Y": 7, "Sc": 0, "Ta": 0, "Ti": 0, "nitrogen": 0}, "nominal_atomic_percent": {"Sr": 19.62, "Si": 10.86, "Al": 8.35, "Y": 2.92, "O": 58.25}, "method": "A learned potential (a NEP fitted to r²SCAN) cooled 15 melts of about 400 atoms from 3474 K at 7 K/ps in LAMMPS. Its dynamics became unstable in 1 more. Anions were kept from pairing in the melts, and any percentage of N in the name is of the anions. The densities and neighbours are the potential's, at 300 K, over the 15 that stayed amorphous. The mean coordination counts the anions around a cation, which lie within 2.4 Å of Al, 2.1 Å of Si, 3.3 Å of Sr and 3 Å of Y. The neighbours are counted in the same way. The rest are means over small cells, which the potential quenched faster. r²SCAN in the DFT code relaxed the atoms without spin, in a cell whose volume the potential had set, and HSE06 was run on the result. A gap lies between a cell's highest filled and lowest empty levels at Γ, so tail and defect states count. The formation energy is from the elements' crystals and O₂ and N₂ molecules, with no correction. The quench is many orders of magnitude faster than any real melt's, and the glass has no hydrogen or pores, so a deposited film may be denser or lighter. This composition may crystallise or unmix when it is really melted.", "check_against_measurements": {"summary": "This method's density was compared with 56 measurements on bulk silicate, aluminate and oxynitride glasses, of which 23 were new after the potential's last refit. It was 4% low on average and 11% low at worst, in the only glass with Ta, and a change between two glasses was off by 3.7% (root mean square). Only one glass had Ti, and every one with nitrogen also had Mg, Sr, Sc, Y or La. The number density is the same quantity over the known mean mass, so it has the same errors. No deposited film was compared, and nor was any gap, formation energy or coordination number.", "properties": {"density": {"bar": "met", "least_change_taken_as_resolved": "8%"}, "number density": {"bar": "met", "least_change_taken_as_resolved": "8%"}}}, "density_g_per_cm3": {"mean": 3.758, "standard_error": 0.006}, "atoms_per_nm3": {"mean": 65.768, "standard_error": 0.099}, "mean_coordination": {"mean": 5.48, "standard_error": 0.012}, "formation_energy_ev_per_atom": {"mean": -3.208, "standard_error": 0.002}, "r2scan_gap_ev": {"mean": 3.989, "standard_error": 0.047}, "hse06_gap_ev": {"mean": 4.99, "standard_error": 0.054}, "each_glass_density_g_per_cm3": [3.779, 3.749, 3.74, 3.791, 3.742, 3.764, 3.805, 3.772, 3.735, 3.749, 3.758, 3.767, 3.763, 3.716, 3.74], "neighbours": {"Al": {"O": {"number": 4.03, "distance_angstrom": 1.772}}, "Si": {"O": {"number": 4.0, "distance_angstrom": 1.642}}, "Sr": {"O": {"number": 6.816, "distance_angstrom": 2.665}}, "Y": {"O": {"number": 6.153, "distance_angstrom": 2.334}}}, "small_cells": {"asked": 6, "relaxed": 6, "with_hse06": 6, "whose_relaxation_ended_early": 0, "with_crystalline_order": 0}, "run_times": ["a learned potential's quench at 7 K/ps in LAMMPS, 4 melts to a run, 4 runs (400 to 402 atoms): 2,255 to 2,712 s each on 4 vCPUs (Intel Xeon).", "a learned potential's quench of 6 small cells in LAMMPS (79 atoms): 144 s on 4 vCPUs (Intel Xeon).", "r²SCAN relaxation, 6 runs (79 to 84 atoms): 38 to 77 s each on 16 vCPUs (AMD EPYC, Intel Xeon).", "r²SCAN single point, 6 runs (79 to 84 atoms): 9 to 16 s each on 16 vCPUs (AMD EPYC, Intel Xeon).", "HSE06 single point, 6 runs (79 to 84 atoms): 16 to 37 s each on 16 vCPUs (AMD EPYC, Intel Xeon)."]}